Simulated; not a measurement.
{"formula": "Nb6PtSb", "space_group": "Pm-3", "property": "magnetic ground state among collinear orders", "method": {"name": "r²SCAN", "program": "dft", "known_error": "On metals with no moment on V to Ni or in an f shell in our tests, it told rightly whether a magnet has a net moment or is an antiferromagnet in 4 of 7, gave moments to 7 of 18 that have no magnetic order, and made weak magnets' moments several times too large. Its competing phases and elements may have used any of our builds. Put on one zero, their energies agreed within 0.13 meV per atom in nine of ten, but about one magnetic run in fifty ended in another state."}, "notes": ["The moments are spins alone, and a site's is that within a sphere whose radius is about 0.4 of its atom's shortest bond.", "The values leave out spin–orbit coupling."], "caution": "Some of these results are doubtful; see the notes after them.", "values": {"magnetic_order": "ferromagnetic", "kind_of_order_is_decided_in_this_method": false, "net_moment_μB_per_formula_unit": 1.55, "magnetisation_T": 0.13, "site_moments_μB": {"Nb": 0.14, "Pt": 0.16}, "spin_polarisation_at_fermi_level_percent": -3, "list_of_orders": [{"order": "parallel spins (0.1 μB on Pt)", "energy_meV_per_magnetic_atom": 0}, {"order": "no moments", "energy_meV_per_magnetic_atom": 0.9}]}, "structure": {"cell": {"a": 5.23}, "sites": [["Nb", "6f", 0.246, 0, 0.5], ["Pt", "1a", 0, 0, 0], ["Sb", "1b", 0.5, 0.5, 0.5]], "relaxed_in": "r²SCAN", "starting_structure": "a calculated one, made by putting other elements into a structure from the Materials Project or the Crystallography Open Database and relaxing it with the learned potential PET-OMat"}, "ground_state": {"method": "r²SCAN", "program": "dft", "energy_above_hull_meV_per_atom": 78}, "notes_on_the_results": {"notes": ["By their coarse meshes of k-points, the list's energies can be several meV off.", "The polarisation is averaged over about 0.1 eV, and is negative since it favours the minority spin.", "The magnetic order is undecided, since the lowest states are too close to rank with confidence. One of them has no moments, and the values are for another. DFT often gives a metal weak moments that the real one lacks, so this one's may not be real.", "This is the lowest state found from seven collinear starts. The list's distances and energies, per Nb or Pt atom, are from rougher runs with fewer k-points, on the structure relaxed from parallel spins. With the two compared states relaxed and with the full k-points, the best other state lies 1.0 meV per Nb or Pt atom higher.", "Its states at the Fermi level have no value with spin–orbit coupling, since the ground state and the further runs with it and without it don't all have the same net moment, which may or may not be the coupling's doing."]}}